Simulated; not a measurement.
{"material": "amorphous La₀.₇Zr₀.₃O₁.₆₅ on monolayer WS₂", "family": "amorphous insulators on monolayer channels", "design": {"channel": "WS2", "host": "La", "guest": "Zr", "share": 0.3, "nitrogen": 0}, "what": "one cell of amorphous La₀.₇Zr₀.₃O₁.₆₅", "formula": "La26Zr11O61", "method": "Quenched from the melt with the learned potential PET-MAD, which also gave the vibrations, and relaxed with its cell in r²SCAN (our DFT code). The gap with vibrations is from one snapshot, so its difference from the gap at rest is noisy. A gap is at Γ. It passes over one filled level for every 20 anions, and up to as many empty ones that are spread over fewer than ten atoms. The optical permittivity is from r²SCAN in VASP.", "check_against_measurements": {"summary": "This method failed its check, against 20 barriers for holes by photoemission on MoS₂ and WS₂ of one or more layers. A change of insulator was 1.31 eV off (root mean square), where 0.5 was allowed and predicting no change gives 1.28. The values were 1.0 eV off, and the worst, one each of TiO₂ and ZnO, 2.5 eV. Three changes of channel on silica were 0.95 eV off, against 0.57. Six conduction edges by internal photoemission were from 0.4 eV too low to 1.4 eV too high. These figures are from before hydrogen was tethered to the anions in the melt. The channel's gap, which the barrier for electrons subtracts, is unchecked, as are the density, the permittivity and the bonds.", "properties": {}}, "caveats": ["By our own rule, a cell is partly crystallised if its cations' strongest Bragg peak is over half a perfect crystal's. Glassy ones have 0.15 to 0.4 of it, and some lie between.", "The hybrid's gaps of these glasses can miss those of real films by about 2 eV either way. Silica's is 9.9 eV against a measured 8.9 (Afanas'ev and Stesmans, 2000)."], "quench_ps": 13.8, "partly_crystallised": false, "density_g_cm3": 5.747, "optical_permittivity_zz": 4.124, "gap_ev": {"r2scan": 4.222, "hse06": 5.242, "dielectric_dependent_pbe0": 5.917, "dielectric_dependent_pbe0_with_vibrations": 5.656}, "cations": {"La": {"anions_around": 6.5, "median_bond_angstrom": 2.457}, "Zr": {"anions_around": 5.545, "median_bond_angstrom": 2.094}}, "largest_force_left_ev_angstrom": 0.036, "structure_from_learned_potential": {"lattice_angstrom": [[11.72, 0.0, 0.0], [0.0, 11.72, 0.0], [0.0, 0.0, 11.72]], "sites_fractional": [["La", 0.885, 0.2536, 0.019], ["O", 0.2718, 0.4279, 0.546], ["O", 0.5285, 0.3008, 0.319], ["Zr", 0.803, 0.6385, 0.2286], ["La", 0.4671, 0.1771, 0.4618], ["La", 0.9633, 0.6036, 0.9723], ["Zr", 0.4382, 0.1609, 0.9349], ["La", 0.6831, 0.4126, 0.4], ["O", 0.0467, 0.4207, 0.5015], ["O", 0.9164, 0.9698, 0.5831], ["O", 0.7231, 0.3289, 0.0951], ["La", 0.9496, 0.8104, 0.4535], ["O", 0.3724, 0.9123, 0.7255], ["O", 0.8371, 0.2501, 0.8353], ["O", 0.776, 0.0775, 0.0491], ["Zr", 0.1636, 0.1243, 0.0294], ["La", 0.2175, 0.8612, 0.9026], ["O", 0.5575, 0.3306, 0.5696], ["La", 0.4131, 0.4117, 0.6855], ["Zr", 0.1822, 0.2827, 0.5305], ["O", 0.7472, 0.0228, 0.2863], ["O", 0.0187, 0.4093, 0.9864], ["O", 0.2997, 0.1085, 0.1435], ["O", 0.6628, 0.446, 0.8086], ["Zr", 0.4064, 0.7378, 0.6802], ["La", 0.3252, 0.8263, 0.426], ["O", 0.2804, 0.2254, 0.3939], ["O", 0.792, 0.4584, 0.5769], ["La", 0.8517, 0.1062, 0.4445], ["La", 0.3356, 0.3151, 0.1982], ["La", 0.1326, 0.6157, 0.7042], ["O", 0.5269, 0.6286, 0.9889], ["Zr", 0.6688, 0.9872, 0.9468], ["O", 0.0478, 0.2044, 0.4361], ["La", 0.1546, 0.7706, 0.1799], ["La", 0.7048, 0.5985, 0.6823], ["O", 0.9996, 0.4711, 0.7634], ["La", 0.6281, 0.8983, 0.3807], ["O", 0.7955, 0.7895, 0.3151], ["O", 0.2849, 0.6884, 0.5744], ["La", 0.6185, 0.9393, 0.6763], ["O", 0.4845, 0.831, 0.2666], ["O", 0.7861, 0.9858, 0.8122], ["O", 0.495, 0.05, 0.3018], ["O", 0.8522, 0.2307, 0.6086], ["Zr", 0.6706, 0.7153, 0.9578], ["La", 0.317, 0.5623, 0.9641], ["O", 0.4894, 0.2532, 0.0691], ["O", 0.9848, 0.6985, 0.611], ["O", 0.799, 0.6797, 0.8462], ["O", 0.6008, 0.8397, 0.8561], ["O", 0.9837, 0.9716, 0.3271], ["La", 0.9518, 0.1087, 0.7406], ["O", 0.494, 0.8229, 0.5461], ["La", 0.1918, 0.5581, 0.4094], ["La", 0.905, 0.8275, 0.7416], ["O", 0.3146, 0.6599, 0.2943], ["O", 0.263, 0.9198, 0.2684], ["O", 0.105, 0.9563, 0.0511], ["O", 0.2401, 0.2886, 0.9854], ["O", 0.1176, 0.7442, 0.3787], ["O", 0.161, 0.6422, 0.0308], ["O", 0.5743, 0.0961, 0.8355], ["O", 0.3105, 0.2009, 0.6346], ["O", 0.2991, 0.6988, 0.8122], ["La", 0.8772, 0.9305, 0.164], ["O", 0.4753, 0.3033, 0.8429], ["La", 0.4819, 0.6447, 0.1993], ["La", 0.9915, 0.3499, 0.2952], ["O", 0.2466, 0.9968, 0.5147], ["La", 0.6368, 0.1717, 0.1962], ["O", 0.3373, 0.828, 0.0674], ["La", 0.5893, 0.4214, 0.9954], ["O", 0.878, 0.5144, 0.3091], ["O", 0.4117, 0.4752, 0.1167], ["O", 0.7574, 0.5975, 0.0652], ["Zr", 0.2634, 0.0342, 0.6783], ["O", 0.0525, 0.1811, 0.9058], ["O", 0.7145, 0.8475, 0.0563], ["Zr", 0.4041, 0.9577, 0.167], ["O", 0.1202, 0.9774, 0.7462], ["O", 0.0825, 0.2703, 0.6873], ["O", 0.2398, 0.4577, 0.8083], ["O", 0.0518, 0.7354, 0.8434], ["O", 0.5029, 0.5991, 0.6899], ["O", 0.5214, 0.0279, 0.0457], ["O", 0.9468, 0.7229, 0.1446], ["La", 0.6737, 0.2671, 0.7307], ["O", 0.7388, 0.7919, 0.6228], ["O", 0.0577, 0.1877, 0.1589], ["La", 0.1544, 0.0762, 0.3201], ["O", 0.1718, 0.422, 0.2742], ["O", 0.6384, 0.0593, 0.5197], ["Zr", 0.118, 0.344, 0.863], ["O", 0.7979, 0.2693, 0.336], ["O", 0.2917, 0.0698, 0.8964], ["Zr", 0.9387, 0.3829, 0.6271], ["O", 0.646, 0.5859, 0.2957]]}, "structure_after_r2scan": {"lattice_angstrom": [[11.333, -0.102, 0.119], [-0.102, 11.991, 0.149], [0.119, 0.149, 11.892]], "sites_fractional": [["La", 0.8906, 0.2567, 0.0194], ["O", 0.2685, 0.4198, 0.5382], ["O", 0.5185, 0.299, 0.3212], ["Zr", 0.7985, 0.6414, 0.2216], ["La", 0.4637, 0.1709, 0.4695], ["La", 0.9666, 0.6099, 0.9731], ["Zr", 0.4299, 0.1746, 0.9415], ["La", 0.6675, 0.4206, 0.3979], ["O", 0.0396, 0.4129, 0.4837], ["O", 0.8787, 0.9874, 0.6043], ["O", 0.7436, 0.3408, 0.1127], ["La", 0.9409, 0.8078, 0.459], ["O", 0.3534, 0.899, 0.7253], ["O", 0.7871, 0.1807, 0.8712], ["O", 0.7856, 0.0872, 0.0747], ["Zr", 0.158, 0.1078, 0.0337], ["La", 0.2446, 0.8533, 0.9061], ["O", 0.5486, 0.3211, 0.5687], ["La", 0.4118, 0.4231, 0.6725], ["Zr", 0.1748, 0.2772, 0.5296], ["O", 0.7482, 0.0288, 0.2963], ["O", 0.0268, 0.4103, 0.9513], ["O", 0.2929, 0.1096, 0.1514], ["O", 0.6936, 0.4362, 0.8279], ["Zr", 0.4394, 0.7319, 0.6863], ["La", 0.3202, 0.8152, 0.435], ["O", 0.2753, 0.2229, 0.3963], ["O", 0.7797, 0.4665, 0.5589], ["La", 0.8405, 0.1119, 0.4544], ["La", 0.3411, 0.3149, 0.2048], ["La", 0.1479, 0.6217, 0.7017], ["O", 0.5241, 0.6339, 0.9803], ["Zr", 0.6853, 0.0329, 0.9482], ["O", 0.0392, 0.1964, 0.4452], ["La", 0.1508, 0.7698, 0.1833], ["La", 0.7311, 0.5968, 0.6959], ["O", 0.9578, 0.5179, 0.7169], ["La", 0.624, 0.8993, 0.3824], ["O", 0.7887, 0.7885, 0.3068], ["O", 0.3077, 0.6721, 0.5768], ["La", 0.6642, 0.9279, 0.6675], ["O", 0.4845, 0.8367, 0.2701], ["O", 0.7851, 0.9594, 0.8274], ["O", 0.4902, 0.0523, 0.3057], ["O", 0.8388, 0.2428, 0.6316], ["Zr", 0.6669, 0.7334, 0.9417], ["La", 0.3183, 0.55, 0.9633], ["O", 0.5, 0.2649, 0.0671], ["O", 0.0493, 0.7574, 0.6106], ["O", 0.8164, 0.695, 0.8548], ["O", 0.5878, 0.7748, 0.7887], ["O", 0.981, 0.9642, 0.3372], ["La", 0.9392, 0.1165, 0.747], ["O", 0.5034, 0.8294, 0.5487], ["La", 0.1899, 0.5483, 0.4004], ["La", 0.9387, 0.8348, 0.7496], ["O", 0.3134, 0.6647, 0.2953], ["O", 0.2585, 0.9159, 0.2752], ["O", 0.0968, 0.9508, 0.0615], ["O", 0.2572, 0.2719, 0.9751], ["O", 0.0938, 0.7184, 0.3698], ["O", 0.1701, 0.6405, 0.04], ["O", 0.5631, 0.1001, 0.8377], ["O", 0.2905, 0.1842, 0.6315], ["O", 0.3209, 0.6881, 0.8145], ["La", 0.8758, 0.9336, 0.171], ["O", 0.467, 0.3088, 0.8354], ["La", 0.4771, 0.6624, 0.1844], ["La", 0.9802, 0.3466, 0.2926], ["O", 0.2385, 0.9839, 0.5084], ["La", 0.6387, 0.1771, 0.2052], ["O", 0.3496, 0.8342, 0.0749], ["La", 0.6072, 0.4367, 0.0097], ["O", 0.876, 0.5137, 0.2907], ["O", 0.415, 0.4794, 0.1215], ["O", 0.7446, 0.6128, 0.0605], ["Zr", 0.2514, 0.0179, 0.6684], ["O", 0.0502, 0.1758, 0.9084], ["O", 0.6916, 0.869, 0.0296], ["Zr", 0.4061, 0.9651, 0.1733], ["O", 0.1043, 0.9815, 0.7524], ["O", 0.0723, 0.29, 0.6938], ["O", 0.2423, 0.4565, 0.8013], ["O", 0.073, 0.7316, 0.8502], ["O", 0.5238, 0.5852, 0.6673], ["O", 0.5259, 0.0466, 0.0551], ["O", 0.9425, 0.7283, 0.1331], ["La", 0.6562, 0.2686, 0.7409], ["O", 0.7815, 0.7741, 0.6058], ["O", 0.0459, 0.1842, 0.1551], ["La", 0.154, 0.0723, 0.3256], ["O", 0.1696, 0.4164, 0.2671], ["O", 0.6343, 0.0579, 0.5223], ["Zr", 0.1387, 0.3277, 0.8589], ["O", 0.7868, 0.2741, 0.3525], ["O", 0.292, 0.0574, 0.9163], ["Zr", 0.9279, 0.3955, 0.6141], ["O", 0.6348, 0.5879, 0.2857]]}, "run_times": ["r²SCAN and HSE06 on the channel in our DFT code, 2 runs (3 to 12 atoms): 22 to 28 s each on 16 vCPUs (AMD EPYC, Intel Xeon).", "melt, quench and vibrations of the glass with PET-MAD, 6 runs (98 atoms): 1,840 to 1,894 s each on 4 vCPUs (AMD EPYC).", "r²SCAN relaxation of the glass in our DFT code, 6 runs (98 atoms): 285 to 915 s each on 16 vCPUs (AMD EPYC, Intel Xeon).", "levels of the glass in our DFT code, once with HSE06 and twice with dielectric-dependent PBE0, 6 runs (98 atoms): 290 to 583 s each on 16 vCPUs (AMD EPYC).", "melt and quench of the film with PET-MAD, 16 runs (118 atoms): 759 to 1,712 s each on 4 vCPUs (AMD EPYC, Intel Xeon).", "relaxation of the sheet on the film with PET-MAD and D3, 16 runs (154 atoms): 319 to 630 s each on 4 vCPUs (AMD EPYC, Intel Xeon).", "r²SCAN+rVV10 relaxation of the stack in our DFT code, 16 runs (154 atoms): 95 to 404 s each on 16 vCPUs (AMD EPYC, Intel Xeon)."]}